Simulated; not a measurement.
{"formula": "K4HgAs2", "space_group": "R-3m", "property": "surface energy and band edges", "of": {"face": "(1 0 -1 4)", "termination": "K, with As at 0.78 Å beneath it as cut"}, "method": {"name": "r²SCAN+rVV10 on a slab, with HSE06 for the band edges that are marked so", "program": "dft", "known_error": "In our tests on ten faces, ionisation energies were on average 0.4 eV off in HSE06 and 0.8 in r²SCAN, and up to 1.1 and 1.7 too low (MgO), and seven faces' affinities 0.3 and 0.4 eV off on average, and up to 0.9 and 1.2; the surface energy is untested."}, "notes": ["The band edges are the crystal's own, and leave out the face's states in the gap.", "The cut isn't flat, but goes round some atoms.", "The cut breaks 9.3 K–As (3.27 to 3.44 Å) bonds per nm², for the two new faces together.", "The slab is bare and stoichiometric. A learned potential (PET-OMat) chose its cut and starting positions, from which r²SCAN+rVV10 relaxed it, with its middle held. A reconstruction may have been missed.", "The values leave out spin–orbit coupling.", "The remaining notes are on the crystal's structure and ground state.", "Without spin–orbit coupling, a narrow gap in r²SCAN+rVV10 of a compound of Sb, Te, Hg or Tl can be too wide as well as too narrow."], "values": {"surface_energy_J_per_m2": 0.33, "ionisation_energy_eV": 2.8, "electron_affinity_eV": 1.73, "ionisation_energy_hse06_eV": 3.02, "electron_affinity_hse06_eV": 1.59, "gap_at_face_eV": 0.9, "filled_surface_states_above_valence_top_eV": 0.17, "tensile_surface_stress_averaged_over_directions_N_per_m": 0.3, "outer_atoms_move_out_from_slab_middle_A": {"K": 0.08}}, "structure": {"cell": {"a": 5.7, "c": 27.749}, "sites": [["K", "6c", 0, 0, 0.2073], ["K", "6c", 0, 0, 0.3878], ["Hg", "3a", 0, 0, 0], ["As", "6c", 0, 0, 0.0894]], "relaxed_in": "r²SCAN+rVV10", "starting_structure": "a measured one from the Crystallography Open Database", "slab": {"atoms": 42, "thickness_A": 24.1, "surface_cell": {"a": 5.7, "b": 11.35, "gamma": 90.0}}}, "ground_state": {"method": "r²SCAN+rVV10", "program": "dft", "energy_above_hull_meV_per_atom": 0, "magnetic_order": "none"}, "run_times": {"this_property": ["The learned potential PET-OMat, first guess at the structure, which DFT may not use (7 atoms): 9 s on 4 vCPUs (Intel Xeon).", "The learned potential PET-OMat, screening and relaxations of candidate slabs, 3 runs (at most 128 atoms): from 57 s (1 face) to 5.6 min (14 faces) on 16 vCPUs (AMD EPYC), summing to 7.6 min.", "r²SCAN+rVV10 relaxation in a fixed cell (14 atoms, 9 k-points, cell with vacuum, 4 steps): 17 s on 4 vCPUs (AMD EPYC).", "r²SCAN+rVV10 relaxation in a fixed cell, 5 runs (cell with vacuum): from 8 s (21 atoms, 9 k-points, 2 steps) to 37 s (42 atoms, 8 k-points, 4 steps) on 16 vCPUs (AMD EPYC), summing to 1.9 min.", "r²SCAN+rVV10 single point, 7 runs: from 6 s (14 atoms, 9 k-points, cell with vacuum) to 15 s (21 atoms, 9 k-points, cell with vacuum) on 4 vCPUs (AMD EPYC), summing to 76 s.", "r²SCAN+rVV10 single point, 5 runs (cell with vacuum): from 12 s (21 atoms, 16 k-points) to 24 s (35 atoms, 16 k-points) on 16 vCPUs (AMD EPYC), summing to 87 s.", "r²SCAN+rVV10 single point with band energies, 3 runs (cell with vacuum): from 12 s (21 atoms, 16 k-points, bands at 12 k-points) to 55 s (42 atoms, 15 k-points, bands at 18 k-points) on 16 vCPUs, summing to 1.9 min.", "r²SCAN+rVV10 single point with band energies, 2 runs (7 atoms, bands at 1 k-point): 6 s (32 k-points) and 7 s (64 k-points) on 4 vCPUs (AMD EPYC).", "HSE06 single point with band energies (7 atoms, 64 k-points, bands at 1 k-point): 14 s on 16 vCPUs (Intel Xeon).", "HSE06 single point, 3 runs (cell with vacuum): from 16 s (14 atoms, 9 k-points) to 91 s (28 atoms, 6 k-points) on 16 vCPUs (AMD EPYC), summing to 2.6 min.", "Together these used 4.3 vCPU-hours.", "These runs were for 3 cuts of its faces together."]}}